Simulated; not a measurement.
{"formula": "NbOBr3", "space_group": "P-42_1m", "property": "Seebeck coefficient against doping and temperature", "of": {"carriers": "holes"}, "method": {"name": "Boltzmann equation at a constant relaxation time, on r²SCAN's bands with spin–orbit coupling and without rVV10", "program": "The DFT code and BoltzTraP2 26.3.1", "known_error": "In our only tests with gaps over 1 eV in r²SCAN, on three oxides and TiCoSb, whose gaps reach 2.2 eV, it fell short of all 14 measured coefficients, typically by a third. Our checks add no k-points between the lines that a note describes, so a value can occasionally be off by several times what they show, above all where many bands cross near an edge, as in a supercell."}, "notes": ["Each mass is that of one parabolic band with as many holes and the same conductivity or Seebeck coefficient.", "While one sign of carrier conducts, the coefficient depends on how the relaxation time changes with energy, and not on its length. The second set of values has scattering in proportion to the density of states, which in doped crystals missed measurements by more, nearly always falling short, and sometimes had the wrong sign.", "Doping only moves the Fermi level in the static crystal's bands, which is crude at 10²¹ per cm³. Phonon drag and polarons are left out, and whether the crystal can be so doped or so heated isn't calculated.", "The remaining notes are on the crystal's structure and ground state.", "The gap of a halide in r²SCAN+rVV10 is typically 25 to 35% too narrow, by our tests."], "caution": "Some of these results are doubtful; see the notes after them.", "structure": {"cell": {"a": 11.576, "c": 3.884}, "sites": [["Nb", "4e", 0.1255, 0.6255, 0.204], ["O", "4e", 0.1153, 0.6153, 0.7458], ["Br", "4e", 0.3933, 0.8933, 0.7381], ["Br", "8f", 0.1058, 0.8346, 0.2532]], "relaxed_in": "r²SCAN+rVV10", "starting_structure": "a calculated one from the Materials Project"}, "values": {"net_doping_per_cm3": [1e+18, 1e+19, 1e+20, 1e+21], "seebeck_coefficient_microvolt_per_K": {"300 K": [674, 475, 277, 81], "600 K": [735, 537, 339, 145], "900 K": [782, 583, 385, 191]}, "seebeck_coefficient_with_scattering_by_density_of_states_microvolt_per_K": {"300 K": [655, 457, 261, 56], "600 K": [705, 507, 308, 105], "900 K": [743, 545, 346, 146]}, "seebeck_coefficient_by_axis_microvolt_per_K": {"a": {"300 K": [680, 482, 292, 169], "600 K": [815, 616, 420, 231], "900 K": [850, 652, 454, 256]}, "c": {"300 K": [673, 475, 276, 71], "600 K": [723, 525, 326, 127], "900 K": [765, 567, 369, 172]}}, "conductivity_over_relaxation_time_1e18_per_ohm_m_s": {"300 K": [0.011, 0.11, 1.1, 8.5], "600 K": [0.0072, 0.072, 0.7, 5.8], "900 K": [0.0048, 0.048, 0.47, 4.1]}, "conductivity_over_relaxation_time_by_axis_1e18_per_ohm_m_s": {"a": {"300 K": [0.0014, 0.014, 0.13, 1.3], "600 K": [0.0014, 0.014, 0.14, 1.5], "900 K": [0.0014, 0.014, 0.14, 1.4]}, "c": {"300 K": [0.029, 0.29, 2.9, 23], "600 K": [0.019, 0.19, 1.8, 14], "900 K": [0.012, 0.12, 1.1, 9.5]}}, "fermi_level_below_the_valence_band_top_eV": {"300 K": [-0.15, -0.09, -0.02, 0.06], "600 K": [-0.35, -0.23, -0.11, 0.03], "900 K": [-0.58, -0.4, -0.22, -0.03]}, "conductivity_mass_in_electron_masses": {"300 K": [2.6, 2.6, 2.7, 3.3], "600 K": [3.9, 3.9, 4.0, 4.9], "900 K": [5.9, 5.9, 6.0, 6.9]}, "seebeck_mass_in_electron_masses": {"300 K": [4.0, 4.0, 3.9, 2.8], "600 K": [3.3, 3.3, 3.2, 2.9], "900 K": [3.1, 3.1, 3.1, 3.0]}, "highest_power_factor_over_relaxation_time_1e10_W_per_m_K2_s": {"300 K": 10, "600 K": 13, "900 K": 15}, "doping_at_that_power_factor_per_cm3": {"300 K": 3e+20, "600 K": 6e+20, "900 K": 1e+21}, "seebeck_coefficient_at_that_power_factor_microvolt_per_K": {"300 K": 184, "600 K": 192, "900 K": 191}, "gap_of_these_bands_eV": 2.19}, "ground_state": {"method": "r²SCAN+rVV10", "program": "dft", "energy_above_hull_meV_per_atom": 0, "magnetic_order": "none"}, "notes_on_the_results": {"notes": ["The bands have a gap of 2.19 eV, against a gap of 2.24 eV without spin–orbit coupling.", "Within 0.3 eV of their top, the valence bands have maxima at Γ (one valley, shared by 2 bands), at Γ (one valley, 0.04 eV lower), at X (one valley, in one spin–orbit branch, 0.14 eV lower), at X (2 valleys, in one spin–orbit branch, 0.14 eV lower) and further off at other points. Valleys with a barrier of under 15 meV between them count as one. Where the coupling parts the spins, a valley that is named for a point may lie beside it. Where two bands cross, the interpolation can make the crossing look like a valley.", "The sums count the calculated bands' states within 1.2 eV of the band edges, with BoltzTraP2's limit on the Fermi function's argument (fd._FD_XMAX) set to 60. For the second set, our script finds the mean squared velocity at each energy in bins of 0.005 meV, on up to eight randomly shifted k-meshes.", "BoltzTraP2 interpolated the bands from 188 k-points that symmetry leaves distinct, and misses further points near the edges by about 2 meV. The crystal's lattice planes lie up to 11.6 Å apart, so each k-point near a band edge was put on a line of 16 across the zone, at right angles to those planes. As a check, the sums were repeated with lines of half as many, with other random shifts. That changes the given tables of Seebeck coefficients and conductivities by 4% or less, with a coefficient's size taken as at least 86 μV/K and at most 500.", "The values without an axis are for grains of all orientations side by side. It can conduct under 5% as well in the plane of a and b as it does at best, so the coefficient there is of little use.", "The highest power factor is sought among the dopings of 10¹⁷ to 10²¹ per cm³ that give the coefficient the carriers' own sign, and leave the Fermi level within 0.5 eV of the gap. At 900 K it is still rising at one of those limits."]}, "run_times": {"this_property": ["r²SCAN single point, 2 runs (20 atoms): 10 s (16 k-points) and 28 s (80 k-points) on 4 vCPUs (AMD EPYC).", "r²SCAN single point with band energies (20 atoms, 16 k-points, bands at 39 k-points): 14 s on 16 vCPUs (AMD EPYC).", "r²SCAN single point with band energies (20 atoms, 16 k-points, bands at 3 k-points): 17 s on 4 vCPUs (AMD EPYC).", "r²SCAN+SOC single point with band energies, 2 runs (20 atoms, 16 k-points): 32 s (bands at 18 k-points) and 55 s (bands at 39 k-points) on 16 vCPUs.", "r²SCAN+SOC single point with band energies (20 atoms, 16 k-points, bands at 161 k-points): 6.4 min on 16 vCPUs (Intel Xeon).", "BoltzTraP2, band interpolation and Boltzmann transport, 2 runs (20 atoms, 64 bands): 25 s (92 irreducible k-points) and 28 s (188 irreducible k-points) on 4 vCPUs (AMD EPYC).", "BoltzTraP2, band interpolation and search for valleys (20 atoms, 64 bands, 33 irreducible k-points): 2 s on 4 vCPUs (Intel Xeon).", "Together these used 2.3 vCPU-hours."]}}